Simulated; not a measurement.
{"formula": "HfSi", "space_group": "Pnma", "property": "vacancy", "of": {"defect": "Si vacancy", "charge": 0}, "method": {"name": "r²SCAN supercell, relaxed in a fixed cell", "program": "dft", "known_error": "In 25 pure metals the vacancy's energy was 0.3 eV from the measured one on average and up to 1.1 eV off; no alloy or metallic compound was checked, and of magnetic compounds only two oxides, whose O vacancies were 0.3 and 0.9 eV too high."}, "notes": ["It is in a supercell of 48 atoms that repeats every 9.4 Å.", "Its cell was run without spin, so no moment was looked for.", "In the compound the chemical potential of Si is at most its element's, and wherever it is lower, the vacancy costs less by as much.", "The values leave out spin–orbit coupling."], "caution": "The crystal's structure or ground state is in some doubt; see the notes after the results.", "structure": {"cell": {"a": 6.868, "b": 3.772, "c": 5.226}, "sites": [["Hf", "4c", 0.1755, 0.25, 0.1257], ["Si", "4c", 0.043, 0.25, 0.6392]], "relaxed_in": "r²SCAN", "starting_structure": "a measured one from the Crystallography Open Database"}, "values": {"formation_energy_with_its_atom_put_in_its_element_eV": 2.67, "the_same_with_no_atom_moved_eV": 2.81, "element_as": "Si (space group Fd-3m)", "change_of_net_moment_muB": null}, "ground_state": {"method": "r²SCAN", "program": "dft", "energy_above_hull_meV_per_atom": 0, "magnetic_order": "none"}, "notes_on_the_results": {"notes": ["Relaxing moves the nearest atoms: 2 Si by 0.11 Å inwards on average; 7 Hf by under 0.01 Å on average.", "A learned potential (PET-OMat) gave DFT its first guess, and found no other low minimum by pushing the atoms around this vacancy.", "The remaining notes are on the crystal's structure and ground state.", "Learned potentials relaxed some other structures of this formula and put them higher, and DFT didn't calculate them, so one may still be lower."]}, "run_times": {"this_property": ["The learned potential PET-OMat, relaxations of a supercell with a vacancy (47 atoms, 1 defect position): 22 s on 16 vCPUs (AMD EPYC).", "r²SCAN relaxation in a fixed cell, 2 runs (24 k-points): 53 s (48 atoms, 4 steps) and 76 s (47 atoms, 5 steps) on 16 vCPUs (AMD EPYC).", "r²SCAN single point, 3 runs: from 46 s (47 atoms, 24 k-points) to 6.6 min (47 atoms, 180 k-points) on 16 vCPUs (AMD EPYC), summing to 9.1 min.", "r²SCAN single point (8 atoms, 144 k-points): 7 s on 4 vCPUs (AMD EPYC).", "Together these used 3.1 vCPU-hours.", "Its runs, timed or not, include those on the perfect crystal, but not any shared ones behind its element's energy."]}}